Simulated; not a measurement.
{"formula": "AgVTeO6", "space_group": "P-31c", "property": "Seebeck coefficient against doping and temperature", "of": {"carriers": "holes"}, "method": {"name": "Boltzmann equation at a constant relaxation time, on HSE06's bands with spin–orbit coupling, as our own script fitted them to its levels and r²SCAN's", "program": "The DFT code and BoltzTraP2 26.3.1", "known_error": "In our tests on five undoped semimetals at 300 K, it had the wrong sign in two, and missed the measured coefficients by 8 to 79 μV/K, while it gave another, Fe₂VAl, a false gap of about 1 eV. In later tests with the DFT code on ScAs and WSi₂, whose bands overlap by over 1 eV, it had the right signs, and missed their small coefficients by up to 7 μV/K. In our tests on 16 doped crystals with gaps under 1 eV in r²SCAN, it missed 66 measured coefficients by 20 μV/K in the median, and nine in ten by under 70. Our checks add no k-points between the lines that a note describes, so a value can occasionally be off by several times what they show, above all where many bands cross near an edge, as in a supercell."}, "notes": ["Each mass is that of one parabolic band with as many holes and the same conductivity or Seebeck coefficient. Those are of the holes alone, and count the undoped crystal's own among them.", "The values without an axis are for grains of all orientations side by side.", "While one sign of carrier conducts, the coefficient depends on how the relaxation time changes with energy, and not on its length. The second set of values has scattering in proportion to the density of states, which in doped crystals missed measurements by more, nearly always falling short, and sometimes had the wrong sign.", "Doping only moves the Fermi level in the static crystal's bands, which is crude at 10²¹ per cm³. Phonon drag and polarons are left out, and whether the crystal can be so doped or so heated isn't calculated.", "The remaining notes are on the crystal's structure and ground state.", "r²SCAN puts Cu's and Ag's filled d levels too high, so such a compound's gap is typically 0.8 to 1.5 eV too narrow, and can close."], "caution": "Some of these results are doubtful; see the notes after them.", "structure": {"cell": {"a": 5.098, "c": 10.062}, "sites": [["Ag", "2b", 0, 0, 0], ["V", "2c", "1/3", "2/3", 0.25], ["Te", "2d", "2/3", "1/3", 0.25], ["O", "12i", 0.0067, 0.3863, 0.1445]], "relaxed_in": "r²SCAN", "starting_structure": "a calculated one from the Alexandria database"}, "values": {"net_doping_per_cm3": [1e+18, 1e+19, 1e+20, 1e+21], "seebeck_coefficient_microvolt_per_K": {"300 K": [633, 435, 243, 90], "600 K": [731, 533, 337, 155], "900 K": [294, 575, 387, 196]}, "seebeck_coefficient_with_scattering_by_density_of_states_microvolt_per_K": {"300 K": [574, 376, 184, 23], "600 K": [664, 466, 270, 89], "900 K": [-159, 494, 328, 140]}, "seebeck_coefficient_by_axis_microvolt_per_K": {"a": {"300 K": [632, 434, 241, 87], "600 K": [725, 527, 331, 147], "900 K": [81, 556, 375, 182]}, "c": {"300 K": [635, 438, 246, 94], "600 K": [740, 542, 345, 166], "900 K": [757, 599, 402, 212]}}, "conductivity_over_relaxation_time_1e18_per_ohm_m_s": {"300 K": [0.019, 0.19, 1.8, 14], "600 K": [0.013, 0.13, 1.2, 10], "900 K": [0.016, 0.093, 0.91, 8.0]}, "conductivity_over_relaxation_time_by_axis_1e18_per_ohm_m_s": {"a": {"300 K": [0.017, 0.17, 1.6, 12], "600 K": [0.011, 0.11, 1.1, 8.7], "900 K": [0.017, 0.078, 0.76, 6.5]}, "c": {"300 K": [0.023, 0.23, 2.2, 17], "600 K": [0.016, 0.16, 1.6, 13], "900 K": [0.015, 0.12, 1.2, 11]}}, "undoped_seebeck_coefficient_microvolt_per_K": {"600 K": -319, "900 K": -262}, "undoped_seebeck_coefficient_with_scattering_by_density_of_states_microvolt_per_K": {"600 K": -717, "900 K": -519}, "undoped_seebeck_coefficient_by_axis_microvolt_per_K": {"a": {"600 K": -552, "900 K": -430}, "c": {"600 K": 956, "900 K": 737}}, "undoped_conductivity_over_relaxation_time_1e18_per_ohm_m_s": {"600 K": 0.00029, "900 K": 0.016}, "undoped_conductivity_over_relaxation_time_by_axis_1e18_per_ohm_m_s": {"a": {"600 K": 0.00037, "900 K": 0.021}, "c": {"600 K": 0.00013, "900 K": 0.007}}, "undoped_carriers_of_each_sign_per_cm3": {"600 K": 7600000000000000.0, "900 K": 5.2e+17}, "fermi_level_below_the_valence_band_top_eV": {"300 K": [-0.13, -0.07, 0.0, 0.1], "600 K": [-0.32, -0.2, -0.08, 0.06], "900 K": [-0.53, -0.37, -0.19, 0.01]}, "conductivity_mass_in_electron_masses": {"300 K": [1.5, 1.5, 1.6, 2.0], "600 K": [2.2, 2.2, 2.3, 2.8], "900 K": [3.1, 3.1, 3.1, 3.5]}, "seebeck_mass_in_electron_masses": {"300 K": [3.0, 3.0, 3.0, 3.2], "600 K": [3.2, 3.2, 3.2, 3.2], "900 K": [3.1, 3.1, 3.1, 3.1]}, "highest_power_factor_over_relaxation_time_1e10_W_per_m_K2_s": {"300 K": 13, "600 K": 25, "900 K": 31}, "doping_at_that_power_factor_per_cm3": {"300 K": 4e+20, "600 K": 8e+20, "900 K": 1e+21}, "seebeck_coefficient_at_that_power_factor_microvolt_per_K": {"300 K": 150, "600 K": 174, "900 K": 196}, "gap_of_these_bands_eV": 1.08}, "ground_state": {"method": "r²SCAN", "program": "dft", "energy_above_hull_meV_per_atom": 36, "magnetic_order": "none"}, "notes_on_the_results": {"notes": ["The bands are r²SCAN's, corrected by a fit to HSE06's own levels at 38 k-points. Near the edges the fit misses a point that is left out of it by about 2 meV, on average.", "The bands have a gap of 1.08 eV, against a gap of 0.15 eV in r²SCAN with spin–orbit coupling.", "Within 0.3 eV of their top, the valence bands have maxima at M (3 valleys), at a point near k = (0.4, −0.2, 0.39) (6 valleys, 0.14 eV lower) and at Γ (one valley, 0.26 eV lower). Here k is in the reciprocal axes of the conventional cell. Valleys with a barrier of under 15 meV between them count as one. Where two bands cross, the interpolation can make the crossing look like a valley.", "The sums count the calculated bands' states within 1.2 eV of the band edges, with BoltzTraP2's limit on the Fermi function's argument (fd._FD_XMAX) set to 60. For the second set, our script finds the mean squared velocity at each energy in bins of 0.005 meV, on up to eight randomly shifted k-meshes.", "BoltzTraP2 interpolated the bands from 248 k-points that symmetry leaves distinct, and misses further points near the edges by about 2 meV. The crystal's lattice planes lie up to 10.1 Å apart, so each k-point near a band edge was put on a line of 16 across the zone, at right angles to those planes. As a check, the sums were repeated with lines of half as many, and with a Fourier series that is smoother from one line to the next, each time with other random shifts. That changes the given tables of Seebeck coefficients and conductivities by 3% or less, with a coefficient's size taken as at least 86 μV/K and at most 500.", "The undoped crystal's own electrons and holes change the coefficient by 10 μV/K or more up to 10¹⁹ per cm³ at 900 K, and the second set's often at heavier doping and lower temperature too. Those values hang on the gap, and on giving electrons and holes the same relaxation time.", "The undoped values hang on the gap, and the coefficient above all on the assumption that electrons and holes have the same relaxation time. At 600 K they hold only for a perfect crystal, since a real one's defects can outnumber so few carriers. At 300 K so few carriers cross the gap that they aren't given.", "The highest power factor is sought among the dopings of 10¹⁷ to 10²¹ per cm³ that give the coefficient the carriers' own sign, and leave the Fermi level within 0.5 eV of the gap. At 900 K it is still rising at one of those limits."]}, "run_times": {"this_property": ["r²SCAN+SOC single point with band energies, 4 runs (18 atoms, 108 k-points): from 16 s (bands at 8 k-points) to 35 s (bands at 68 k-points) on 16 vCPUs (AMD EPYC), summing to 93 s.", "Gaussian-process model of a hybrid's correction to the bands, 3 runs: 1 s each on 4 vCPUs (AMD EPYC), summing to 3 s.", "HSE06+SOC single point with band energies, 4 runs (18 atoms, 32 k-points, light settings): from 83 s (bands at 6 k-points) to 96 s (bands at 9 k-points) on 32 vCPUs (AMD EPYC), summing to 6.0 min.", "r²SCAN+SOC single point with band energies, 2 runs (18 atoms, 108 k-points, bands at 90 k-points): 37 s to 1.8 min each on 16 vCPUs (Intel Xeon).", "BoltzTraP2, band interpolation and Boltzmann transport, 3 runs (18 atoms, 10 bands): from 12 s (128 irreducible k-points) to 16 s (248 irreducible k-points) on 4 vCPUs (AMD EPYC), summing to 42 s.", "BoltzTraP2, band interpolation and search for valleys (18 atoms, 10 bands, 74 irreducible k-points): 2 s on 4 vCPUs (AMD EPYC).", "Together these used 4.3 vCPU-hours."]}}